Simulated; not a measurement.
{"material": "amorphous SiO₂/largely crystalline HfO₂ with an oxide layer of 75% Y and 25% Ga", "family": "dipole layers between amorphous silica and largely crystalline hafnia", "design": {"dopant": "Ga", "codopant": "Y", "share": 75}, "added_cations_1e14_per_cm2": {"Ga": 1.81, "Y": 5.44}, "method": "Learned potentials made this structure. NEP89 quenched the two films, and PET-MAD relaxed them, and then, with every mass set to 25 u, melted the middle of the stack at 5000 K, held it at 3200 K for 4.5 ps, cooled it to 1400 K in 9 ps and then to 100 K, and relaxed it. r²SCAN at 500 eV (PAW, Γ point, dipole correction) then relaxed it for up to 12 steps, towards 0.12 eV/Å. Atoms tagged 0 stayed where the potentials put them, and those tagged 2 moved as one body. The undoped stacks' and crystalline oxides' values were calculated beforehand in the DFT code, with the same PAW files. A threshold shift is the vacuum step of a blank, which is the same stack with a layer of HfO₂, less this stack's.", "check_against_measurements": "This method missed its check: for six elements, differences between mean shifts were 0.32 V off, where 0.25 was allowed and predicting no change gives 0.44. That supports a large change's direction, and not its size. The other quantities are unchecked. No measured shift was compared for Ga. Measured with Y alone, in other stacks: −0.14 V for 0.1 nm of its oxide, and −0.22 V for 0.7 nm (Zheng et al., IEEE Transactions on Electron Devices, 2022).", "limits": "There is no silicon channel, gate metal or fixed charge, and the layer was put at the interface by hand. The potentials have no explicit long-range electrostatics. PET-MAD's energies favour large dipoles more than r²SCAN's do, so it probably exaggerates differences between layers. The slab's free faces can set its gap. The melt's height is fixed by an assumed volume for each oxide, which the added thickness mostly repeats.", "note": "This is one small glass. Its step scatters from glass to glass by 0.6 to 1.2 V, depending on the layer, so only the mean of many is a prediction. A state's shares are as the DFT code divides it among the atoms, and another division would give other shares.", "zero_of_the_shifts": "The blank only adds HfO₂ to HfO₂, which should shift nothing, yet its vacuum step lies 0.26 ± 0.05 V from that of the stack with no layer, for an unknown cause. So the zero of these shifts is unsure by about that much, and those from the blank were mostly more negative than the measured ones. This layer's mean shift is negative from the blank and positive from the stack with no layer, so the calculation doesn't show which way it moves a threshold.", "threshold_shift_of_all_cells_V": {"mean": -0.229, "standard_error": 0.067, "cells": 128, "mean_from_the_stack_with_no_layer": 0.036}, "r2SCAN": {"vacuum_step_hafnia_less_silica_eV": -0.171, "slab_gap_eV": 3.57, "highest_filled_state_shares": {"O": 0.95, "Si": 0.0, "Hf": 0.05, "Y": 0.0, "Ga": 0.0}, "lowest_empty_state_shares": {"O": 0.58, "Si": 0.39, "Hf": 0.01, "Y": 0.02, "Ga": 0.0}, "threshold_shift_V": -1.124, "largest_force_left_eV_per_angstrom": 0.076, "dopants": {"Ga": {"effective_coordination_number": 4.34, "oxygen_bond_angstrom": 1.878, "share_of_its_oxygens_on_Si": 0.11, "share_of_its_oxygens_on_Hf": 0.67}, "Y": {"effective_coordination_number": 5.04, "oxygen_bond_angstrom": 2.265, "share_of_its_oxygens_on_Si": 0.46, "share_of_its_oxygens_on_Hf": 0.58}}, "Si_O_Si_bridges": 42, "oxygens_on_one_Si": 12, "O_O_bonds": 0}, "structure_from_the_learned_potentials": {"cell_angstrom": [10.5, 10.5, 29.0], "elements": "O O Si O O O O Si O O O Si O O O Si O Si Si O O O O O O O Si O Si Si O O O Si O O Si O Si O Si O O O O Si O O Si O Si O O O O Si O O Si O O Si Si O O Si Si O Si Si O O O O Hf O O O O O O O O O Hf Hf O Hf Hf O O Hf O Hf O O O Hf O Hf Hf O O O O O O Hf Hf O O O Hf Hf O O Hf O Hf O O Hf O O O Hf O O O O Hf Hf O Hf O O O Hf O O O O Hf Hf Y O O O O Y Y O O O O O Ga O Y Ga O Y Y O", "tags": "10001001100001100100101100100110101011111001100111110011100001001111001122121112221222121112211211212121222122111212121122221221111222112111212111111111111111111111", "positions_angstrom": [[6.31, 9.326, 10.016], [10.329, 9.98, 5.641], [3.38, 1.358, 6.344], [6.757, 5.049, 8.538], [0.838, 9.23, 10.029], [6.169, 8.656, 5.841], [4.841, 9.188, 8.023], [2.124, 8.653, 10.778], [8.432, 5.78, 12.295], [3.032, 5.545, 5.416], [8.821, 7.913, 5.717], [7.364, 7.682, 6.384], [7.902, 3.769, 6.569], [8.317, 7.425, 10.309], [1.724, 3.948, 14.027], [0.332, 0.782, 6.459], [10.494, 8.426, 7.749], [3.684, 2.273, 9.358], [10.331, 9.633, 8.838], [9.469, 2.91, 8.565], [10.341, 7.599, 12.346], [4.723, 3.605, 9.165], [4.767, 6.066, 10.322], [4.637, 0.997, 10.052], [10.488, 4.592, 6.861], [1.016, 7.548, 5.45], [0.391, 2.966, 9.621], [3.54, 8.05, 6.078], [9.413, 3.357, 7.004], [3.706, 6.382, 11.555], [7.751, 1.511, 11.81], [0.295, 0.471, 8.063], [2.077, 2.418, 9.814], [10.304, 8.426, 6.119], [2.347, 7.035, 10.902], [1.853, 0.997, 6.024], [9.309, 1.543, 12.072], [9.777, 6.184, 17.779], [3.572, 9.052, 13.076], [3.598, 2.374, 13.018], [8.754, 3.186, 14.588], [9.912, 2.078, 6.137], [6.963, 6.157, 6.081], [6.392, 4.395, 11.33], [0.824, 4.533, 9.33], [3.625, 4.202, 6.182], [1.872, 6.428, 7.581], [2.176, 9.348, 12.274], [7.661, 8.596, 9.4], [3.509, 9.162, 10.114], [5.705, 4.782, 9.837], [9.702, 2.478, 13.451], [3.558, 1.579, 7.951], [3.666, 2.724, 5.492], [3.513, 5.004, 12.374], [4.83, 9.854, 9.524], [6.222, 6.058, 13.703], [4.324, 0.111, 5.877], [2.386, 6.914, 6.098], [5.187, 4.408, 6.549], [7.48, 7.823, 7.984], [8.841, 7.295, 11.841], [4.714, 9.126, 6.422], [2.556, 3.998, 7.405], [10.099, 0.194, 12.46], [7.063, 5.052, 12.76], [3.283, 3.894, 13.563], [10.253, 2.369, 10.969], [6.7, 4.818, 6.927], [1.29, 4.928, 7.817], [0.307, 10.472, 14.894], [8.79, 9.777, 9.296], [6.363, 5.739, 23.52], [1.113, 8.493, 21.759], [6.331, 3.029, 18.404], [1.105, 5.765, 21.568], [6.508, 0.427, 14.382], [9.788, 4.586, 19.763], [8.347, 8.776, 15.094], [4.617, 8.495, 21.747], [4.616, 0.52, 21.562], [6.364, 0.489, 23.515], [7.218, 6.754, 17.037], [2.861, 5.74, 23.514], [9.866, 9.613, 22.057], [8.111, 1.776, 23.152], [2.848, 4.806, 19.845], [8.112, 7.025, 23.149], [1.117, 9.239, 19.081], [0.054, 7.557, 15.31], [10.032, 9.568, 17.584], [4.613, 1.778, 23.146], [4.612, 3.243, 21.757], [4.554, 0.253, 19.445], [6.345, 9.754, 19.793], [9.863, 8.178, 23.584], [2.01, 9.755, 17.322], [8.298, 10.305, 19.085], [6.361, 8.18, 23.571], [4.656, 5.705, 19.377], [4.613, 7.03, 23.141], [8.265, 8.12, 18.793], [6.361, 2.93, 23.581], [7.358, 9.979, 17.229], [1.109, 3.24, 21.756], [9.86, 5.736, 23.52], [8.119, 8.49, 21.759], [9.086, 7.918, 16.8], [9.858, 4.36, 22.049], [9.86, 2.928, 23.577], [6.284, 6.92, 19.578], [4.325, 7.212, 18.048], [8.058, 5.947, 19.108], [2.86, 4.361, 22.049], [9.978, 9.832, 20.035], [2.866, 8.179, 23.571], [3.431, 8.512, 16.469], [9.866, 0.487, 23.528], [9.741, 3.542, 17.439], [10.39, 1.74, 17.726], [2.86, 2.929, 23.576], [2.866, 9.612, 22.046], [8.118, 0.514, 21.571], [4.614, 5.765, 21.564], [5.387, 8.129, 15.847], [1.111, 1.776, 23.148], [2.867, 0.488, 23.513], [8.392, 2.188, 15.818], [2.048, 1.688, 15.851], [4.423, 2.104, 18.858], [9.894, 8.992, 13.823], [6.363, 4.361, 22.051], [8.109, 3.236, 21.757], [1.11, 7.027, 23.148], [9.684, 4.235, 15.444], [5.743, 2.149, 16.621], [8.11, 5.764, 21.568], [1.04, 5.49, 19.269], [2.992, 6.638, 15.821], [7.879, 4.249, 17.86], [1.108, 0.518, 21.568], [2.861, 9.829, 19.928], [6.37, 9.612, 22.046], [6.169, 8.292, 18.014], [5.226, 5.882, 15.829], [1.446, 7.363, 18.966], [7.457, 3.759, 13.741], [4.649, 9.763, 17.723], [1.178, 4.397, 17.483], [5.744, 1.413, 12.613], [1.395, 1.564, 13.798], [3.227, 9.299, 14.615], [6.294, 4.442, 19.905], [4.885, 4.56, 17.661], [8.075, 8.51, 12.613], [7.604, 1.654, 18.908], [6.996, 0.908, 16.06], [4.125, 7.534, 12.673], [6.422, 8.709, 13.985], [0.706, 0.467, 16.621], [4.167, 4.113, 14.92], [1.073, 5.639, 15.502], [3.622, 2.816, 16.778], [4.854, 9.929, 12.63]]}, "structure_after_r2SCAN": {"cell_angstrom": [10.5, 10.5, 29.0], "elements": "O O Si O O O O Si O O O Si O O O Si O Si Si O O O O O O O Si O Si Si O O O Si O O Si O Si O Si O O O O Si O O Si O Si O O O O Si O O Si O O Si Si O O Si Si O Si Si O O O O Hf O O O O O O O O O Hf Hf O Hf Hf O O Hf O Hf O O O Hf O Hf Hf O O O O O O Hf Hf O O O Hf Hf O O Hf O Hf O O Hf O O O Hf O O O O Hf Hf O Hf O O O Hf O O O O Hf Hf Y O O O O Y Y O O O O O Ga O Y Ga O Y Y O", "tags": "10001001100001100100101100100110101011111001100111110011100001001111001122121112221222121112211211212121222122111212121122221221111222112111212111111111111111111111", "positions_angstrom": [[6.325, 9.269, 10.016], [10.329, 9.98, 5.641], [3.38, 1.358, 6.344], [6.757, 5.049, 8.538], [0.85, 9.237, 9.991], [6.169, 8.656, 5.841], [4.841, 9.188, 8.023], [2.128, 8.624, 10.694], [8.529, 5.619, 12.136], [3.032, 5.545, 5.416], [8.821, 7.913, 5.717], [7.364, 7.682, 6.384], [7.902, 3.769, 6.569], [8.375, 7.3, 10.161], [1.676, 3.893, 13.636], [0.332, 0.782, 6.459], [10.494, 8.426, 7.749], [3.7, 2.272, 9.356], [10.331, 9.633, 8.838], [9.469, 2.91, 8.565], [10.44, 7.473, 12.113], [4.723, 3.605, 9.165], [4.852, 6.119, 10.218], [4.684, 0.997, 10.014], [10.488, 4.592, 6.861], [1.016, 7.548, 5.45], [0.416, 2.969, 9.593], [3.54, 8.05, 6.078], [9.413, 3.357, 7.004], [3.744, 6.401, 11.409], [7.726, 1.544, 11.534], [0.295, 0.471, 8.063], [2.093, 2.424, 9.786], [10.304, 8.426, 6.119], [2.386, 7.018, 10.738], [1.853, 0.997, 6.024], [9.256, 1.492, 11.898], [9.824, 6.213, 17.569], [3.605, 9.07, 12.928], [3.606, 2.358, 12.687], [8.764, 3.124, 14.441], [9.912, 2.078, 6.137], [6.963, 6.157, 6.081], [6.392, 4.327, 11.247], [0.83, 4.54, 9.325], [3.625, 4.202, 6.182], [1.872, 6.428, 7.581], [2.163, 9.316, 12.187], [7.685, 8.555, 9.402], [3.496, 9.194, 10.054], [5.714, 4.776, 9.801], [9.647, 2.352, 13.306], [3.558, 1.579, 7.951], [3.666, 2.724, 5.492], [3.549, 4.988, 12.136], [4.857, 9.84, 9.525], [6.275, 6.049, 13.47], [4.324, 0.111, 5.877], [2.386, 6.914, 6.098], [5.187, 4.408, 6.549], [7.48, 7.823, 7.984], [8.937, 7.129, 11.672], [4.714, 9.126, 6.422], [2.556, 3.998, 7.405], [10.001, 0.104, 12.196], [7.119, 4.985, 12.622], [3.254, 3.85, 13.269], [10.314, 2.344, 10.928], [6.7, 4.818, 6.927], [1.29, 4.928, 7.817], [0.388, 10.408, 14.578], [8.793, 9.755, 9.302], [6.385, 5.686, 23.134], [1.135, 8.44, 21.374], [6.368, 3.014, 17.985], [1.126, 5.712, 21.182], [6.605, 0.407, 14.072], [9.853, 4.465, 19.368], [8.417, 8.836, 14.825], [4.638, 8.442, 21.362], [4.637, 0.467, 21.177], [6.385, 0.436, 23.13], [7.265, 6.756, 16.665], [2.882, 5.688, 23.128], [9.887, 9.56, 21.671], [8.133, 1.723, 22.767], [2.87, 4.768, 19.459], [8.134, 6.972, 22.764], [1.145, 9.243, 18.746], [0.062, 7.477, 15.027], [10.048, 9.561, 17.237], [4.635, 1.725, 22.761], [4.633, 3.191, 21.372], [4.58, 0.24, 19.084], [6.354, 9.732, 19.446], [9.884, 8.125, 23.199], [2.037, 9.778, 17.008], [8.296, 10.282, 18.766], [6.382, 8.127, 23.186], [4.681, 5.652, 19.019], [4.634, 6.977, 22.756], [8.254, 8.114, 18.457], [6.382, 2.877, 23.195], [7.342, 9.945, 16.918], [1.13, 3.188, 21.371], [9.882, 5.683, 23.134], [8.14, 8.437, 21.374], [9.109, 7.9, 16.501], [9.88, 4.307, 21.664], [9.881, 2.875, 23.192], [6.306, 6.867, 19.223], [4.354, 7.148, 17.688], [8.078, 5.921, 18.779], [2.881, 4.308, 21.664], [9.975, 9.756, 19.671], [2.888, 8.126, 23.185], [3.424, 8.474, 16.217], [9.888, 0.434, 23.143], [9.799, 3.487, 17.265], [10.515, 1.705, 17.481], [2.882, 2.876, 23.191], [2.888, 9.559, 21.66], [8.14, 0.461, 21.186], [4.636, 5.712, 21.179], [5.387, 8.1, 15.53], [1.133, 1.723, 22.763], [2.889, 0.435, 23.128], [8.41, 2.131, 15.667], [2.03, 1.712, 15.49], [4.457, 2.089, 18.505], [9.959, 8.925, 13.564], [6.384, 4.308, 21.666], [8.131, 3.184, 21.371], [1.131, 6.974, 22.763], [9.718, 4.178, 15.236], [5.717, 2.124, 16.239], [8.132, 5.711, 21.182], [1.072, 5.514, 18.917], [2.981, 6.627, 15.47], [7.907, 4.266, 17.514], [1.13, 0.465, 21.182], [2.901, 9.803, 19.562], [6.391, 9.56, 21.66], [6.189, 8.256, 17.666], [5.195, 5.869, 15.504], [1.557, 7.377, 18.572], [7.452, 3.704, 13.626], [4.665, 9.72, 17.394], [1.223, 4.382, 17.155], [5.749, 1.43, 12.394], [1.399, 1.516, 13.456], [3.281, 9.393, 14.444], [6.298, 4.376, 19.536], [4.914, 4.53, 17.299], [8.146, 8.335, 12.414], [7.65, 1.651, 18.511], [6.994, 0.869, 15.777], [4.128, 7.535, 12.546], [6.492, 8.698, 13.74], [0.73, 0.456, 16.296], [4.092, 4.079, 14.642], [1.097, 5.565, 15.16], [3.563, 2.812, 16.512], [4.866, 9.924, 12.415]]}, "run_times": ["melt and quench of 2 cells with the learned potential PET-MAD, 64 runs (164 atoms): 2,831 to 5,038 s each on 4 vCPUs (AMD EPYC, Intel Xeon).", "r²SCAN relaxation, 128 runs (164 atoms): 103 to 878 s each on 16 vCPUs (AMD EPYC, Intel Xeon).", "HSE06 single point, 4 runs (164 atoms): 434 to 702 s each on 16 vCPUs (AMD EPYC, Intel Xeon)."]}